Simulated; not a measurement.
{"formula": "C13H17FO3S", "space_group": "P2_1", "property": "effective masses", "method": {"name": "r²SCAN+rVV10 without spin–orbit coupling or phonons, as the bare bands' conductivity masses, averaged over each edge's carriers at 300 K", "program": "The DFT code and BoltzTraP2 26.3.1"}, "notes": ["A carrier's mass is the harmonic mean over directions.", "The distance to the next band is the least at one k-point, among the states within 0.1 eV of the edge.", "A density-of-states mass gives the effective density of states at 300 K, and can lie under the conductivity mass where a band isn't parabolic.", "Values are capped at 50 mₑ. A heavier mass is only rough, and the interpolation's noise can make it far too light.", "Coordinates of k are in the reciprocal axes of the conventional cell.", "The remaining notes are on the crystal's structure and ground state.", "In a crystal of molecules, the gap in r²SCAN+rVV10 was typically 35 to 45% narrower than by G₀W₀ in our tests."], "caution": "Some of these results are doubtful; see the notes after them.", "structure": {"cell": {"a": 7.265, "b": 5.579, "c": 15.814, "beta": 102.31}, "sites": [["C", "2a", 0.0917, -0.026, 0.0935], ["C", "2a", 0.1594, 0.0118, 0.1907], ["C", "2a", 0.1716, 0.7083, 0.5574], ["C", "2a", 0.2047, 0.7937, 0.4057], ["C", "2a", 0.1893, 0.7706, 0.6436], ["C", "2a", 0.2521, 0.2545, 0.2088], ["C", "2a", 0.2344, 0.8603, 0.4993], ["C", "2a", 0.255, 0, 0.0474], ["C", "2a", 0.2724, 0.9889, 0.6721], ["C", "2a", 0.3186, 0.0778, 0.5299], ["C", "2a", 0.3384, 0.1428, 0.6161], ["C", "2a", 0.3513, 0.2434, 0.0669], ["C", "2a", 0.4141, 0.2812, 0.1638], ["H", "2a", 0.0187, 0.6054, 0.9316], ["H", "2a", 0.0268, 0.7967, 0.0819], ["H", "2a", 0.0418, 0.9996, 0.2233], ["H", "2a", 0.0541, 0.7939, 0.3759], ["H", "2a", 0.1065, 0.5394, 0.534], ["H", "2a", 0.1501, 0.3993, 0.1898], ["H", "2a", 0.1408, 0.6524, 0.6886], ["H", "2a", 0.2625, 0.8732, 0.2173], ["H", "2a", 0.2074, -0.0211, 0.9775], ["H", "2a", 0.2557, 0.6131, 0.397], ["H", "2a", 0.2737, 0.9202, 0.3703], ["H", "2a", 0.2536, 0.3877, 0.0403], ["H", "2a", 0.3678, 0.1978, 0.4853], ["H", "2a", 0.3578, 0.8579, 0.0697], ["H", "2a", 0.403, 0.3119, 0.6396], ["H", "2a", 0.4741, 0.2587, 0.0376], ["H", "2a", 0.5272, 0.1569, 0.1916], ["O", "2a", 0.1885, 0.9109, 0.8216], ["O", "2a", 0.2773, 0.3247, 0.7875], ["O", "2a", 0.4842, 0.5284, 0.1787], ["S", "2a", 0.2992, 0.0701, 0.7812], ["F", "2a", 0.322, 0.28, 0.2989]], "relaxed_in": "r²SCAN+rVV10", "starting_structure": "a measured one from the Crystallography Open Database"}, "values": {"electron_mass_mₑ": 5.2, "electron_masses_by_direction_mₑ": {"along b": 1.8, "along a": 46, "normal to the ab plane": "over 50"}, "electron_density_of_states_mass_mₑ": 9.6, "effective_density_of_conduction_states_at_300_K_per_cm3": 7.5e+20, "conduction_bottom_at": "near k = (0.43, 0.43, −0.42)", "distance_to_the_next_conduction_band_eV": 0.0, "hole_mass_mₑ": 11, "hole_masses_by_direction_mₑ": {"along a": 6.0, "along b": 9.3, "normal to the ab plane": "over 50"}, "hole_density_of_states_mass_mₑ": 6.3, "effective_density_of_valence_states_at_300_K_per_cm3": 4e+20, "valence_top_at": "Γ", "distance_to_the_next_valence_band_eV": 0.11}, "ground_state": {"method": "r²SCAN+rVV10", "program": "dft", "energy_above_hull_meV_per_atom": 165, "magnetic_order": "none"}, "notes_on_the_results": {"notes": ["Electrons, whose edge lies at a point near k = (0.43, 0.43, −0.42): 1.79 mₑ along b, 46.4 along a and over 1200 normal to the ab plane, with a harmonic mean of 5.16. Their density-of-states mass, with all bands and valleys, is 9.59 mₑ. At the edge's own wavevector, the next band lies 0.06 eV higher. Among the states within 0.1 eV of the edge, that vertical distance falls to zero.", "Holes, whose edge lies at Γ: 5.99 mₑ along a, 9.35 along b and 620 normal to the ab plane, with a harmonic mean of 10.9. Their density-of-states mass, with all bands and valleys, is 6.32 mₑ. At the edge's own wavevector, the next band lies 0.36 eV lower. Among the states within 0.1 eV of the edge, that vertical distance falls to about 0.11 eV.", "A check of the slopes at some points suggests that the interpolation makes the electrons about 7% too light.", "The remaining notes are on the crystal's structure and ground state.", "The crystal's relaxation moved far from the starting structure.", "Its volume ends 8% smaller than in the measured structure from which it began. The calculation leaves out thermal and zero-point expansion."], "on_the_method": {"known_error": "We have no test on crystals of molecules or on bands as narrow as its electrons' and holes', whose masses depend strongly on the functional, and whose real carriers often hop as small polarons."}}, "run_times": {"this_property": ["r²SCAN+rVV10 single point with band energies, 6 runs (70 atoms, 18 k-points): from 13 s (bands at 1 k-point) to 4.0 min (bands at 320 k-points) on 16 vCPUs, summing to 12 min.", "BoltzTraP2, band interpolation and Boltzmann transport (70 atoms, 7 bands, 451 irreducible k-points): 4 s on 4 vCPUs (Intel Xeon).", "Together these used 3.1 vCPU-hours."]}}